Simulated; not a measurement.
{"formula": "CaO2", "space_group": "C2/c", "property": "spin–orbit splittings at the band edges", "method": {"name": "r²SCAN with spin–orbit coupling", "program": "dft", "known_error": "In our tests on 11 semiconductors with no atom heavier than tellurium, r²SCAN's split-off energies were typically 5% under the measured ones (in Carrier and Wei, arXiv:cond-mat/0403409), while its gaps are usually too narrow, and its spin splittings have had only one test against measurement (Sakano et al., arXiv:1205.3005)."}, "notes": ["The bands, and so the gap, were made self-consistent with spin–orbit coupling, with no atom moved.", "The crystal has an inversion, which with time reversal keeps every level twofold, so no band's spins are split.", "Coordinates of k are in the reciprocal axes of the conventional cell.", "The remaining notes are on the crystal's structure and ground state.", "The gap in r²SCAN is typically 20 to 30% too narrow, by our tests."], "structure": {"cell": {"a": 6.768, "b": 3.636, "c": 6.995, "beta": 118.15}, "sites": [["Ca", "4e", 0, 0.1422, 0.25], ["O", "8f", 0.2434, 0.1434, 0.0879]], "relaxed_in": "r²SCAN", "starting_structure": "a calculated one from the Open Quantum Materials Database"}, "values": {"r²SCAN_gap_without_the_coupling_eV": 3.61, "r²SCAN_gap_with_the_coupling_eV": 3.61, "valence_top_at": "zone-boundary point k = (1, 0, 0)", "conduction_bottom_at": "near k = (0, 0.13, 0)", "valence_spin_splitting_meV": 0, "valence_spin_splitting_coefficient_α_eV_Å": 0, "conduction_spin_splitting_meV": 0, "conduction_spin_splitting_coefficient_α_eV_Å": 0}, "ground_state": {"method": "r²SCAN", "program": "dft", "energy_above_hull_meV_per_atom": 0, "magnetic_order": "none"}, "notes_on_the_results": {"notes": ["Without the coupling, neither edge is a threefold level that lies clear of the other bands, so no split-off energy is given."]}, "run_times": {"this_property": ["r²SCAN+SOC single point with band energies (6 atoms, 128 k-points, with a search for the band edges over many further k-points): 7 s on 16 vCPUs (AMD EPYC)."]}}